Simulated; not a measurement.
{"formula": "ZrGa2", "space_group": "Cmmm", "property": "phonon-limited electrical resistivity", "method": {"name": "Harmonic phonons and their coupling to the electrons by linear response in r²SCAN, without spin–orbit coupling, and then the Boltzmann equation, whose result our own script scales to the converged plasma energy", "program": "dft", "known_error": "In our tests it gave 0.35 to 1.6 times the measured resistivities of 37 compounds, and typically 0.85 times."}, "notes": ["The mesh of phonons stands for a supercell 12 Å wide. The electrons' smearing of 0.4 eV, with which the phonons were calculated, can hide a weak charge-density wave. For the sums over the Fermi surface, the phonons and their coupling were interpolated onto a much denser mesh.", "The resistivity that is given without an axis is the inverse of the conductivity's mean over directions, the mean free path is a mean too, and the plasma energy a root mean square.", "In our tests on 20 superconductors, λ in r²SCAN was typically 1.5 times the value inferred from experiment.", "The remaining notes are on the crystal's structure and ground state.", "A real form can lie above another if it is made at high pressure or temperature. DFT can also misrank two forms, as r²SCAN puts rutile above anatase, and hcp Co above bcc."], "caution": "Some of these results are doubtful; see the notes after them.", "values": {"resistivity_300K_microohm_cm": 21, "resistivity_by_axis_300K_microohm_cm": {"a": 17, "b": 19, "c": 30}, "resistivity_rise_300K_percent_per_K": 0.36, "resistivity_77K_microohm_cm": 3.2, "resistivity_of_8nm_wire_along_best_of_three_axes_300K_microohm_cm": 31, "current_weighted_mean_free_path_300K_nm": 9.4, "drude_lifetime_300K_fs": 13, "electronic_thermal_conductivity_by_wiedemann_franz_300K_W_per_m_K": 35, "plasma_energy_eV": 4.2, "plasma_energy_by_axis_eV": {"a": 4.6, "b": 4.5, "c": 3.5}, "root_mean_square_fermi_speed_1e6_m_per_s": 0.63, "states_of_both_spins_at_fermi_level_per_eV_per_atom": 0.3, "electron_phonon_coupling_lambda": 0.31, "transport_electron_phonon_coupling": 0.33, "phonon_energy_below_which_half_of_the_transport_coupling_lies_meV": 16, "phonon_energy_below_which_half_of_the_resistivity_at_77K_lies_meV": 15}, "structure": {"cell": {"a": 3.98, "b": 12.92, "c": 4.131}, "sites": [["Zr", "4i", 0, 0.3506, 0], ["Ga", "2a", 0, 0, 0], ["Ga", "2c", 0.5, 0, 0.5], ["Ga", "4j", 0, 0.1789, 0.5]], "relaxed_in": "r²SCAN", "starting_structure": "a measured one from the Crystallography Open Database"}, "ground_state": {"method": "r²SCAN", "program": "dft", "energy_above_hull_meV_per_atom": 26, "magnetic_order": "none"}, "notes_on_the_results": {"notes": ["In μΩ cm, the resistivity is 1207 times the transport coupling, λ_tr, over the square of the plasma energy in eV, times 0.96 for how fully 300 K excites the phonons, and times 0.97 for the rest: the current favours the states that scatter least, and the bands change within kT of the Fermi level. The rise with temperature and the value at 77 K are by Ziman's formula, which at 77 K lay 10 to 80% above the full Boltzmann equation in our tests.", "The wire is a square one along a, the best of three directions at right angles, whose walls scatter every electron diffusely. Wires in other directions may differ: in our two tests on cubic metals, they gave up to 7% more in NiAl, and about twice as much in ReO₃.", "The mean free path isn't scaled to the converged plasma energy, and its convergence with the mesh for the Fermi surface wasn't checked. With an eighth of the points on the mesh for the Fermi surface, the resistivity comes out within 1%, and the wire's differs by under 1%. The full mesh's density of states is within 3% of the converged one. The phonons' own mesh wasn't refined. The phonons were calculated directly at none of the wavevectors that would double the primitive cell, so an instability there could be missed.", "The remaining notes are on the crystal's structure and ground state.", "The crystal lies 26 meV per atom above another structure of this formula, one from our own calculations in space group Imma."]}, "run_times": {"this_property": ["r²SCAN single point, 2 runs (6 atoms): 5 s (120 k-points) and 14 s (864 k-points) on 4 vCPUs (AMD EPYC).", "r²SCAN relaxation (6 atoms, 400 k-points, 4 steps): 19 s on 4 vCPUs (AMD EPYC).", "r²SCAN DFPT electron–phonon coupling with its ground state, Boltzmann resistivity and Eliashberg equations (6 atoms, 405 k-points, 15-point q-mesh, 7,680-point fine k- and q-mesh): 18 min on 60 vCPUs (Intel Xeon).", "Together these used 18 vCPU-hours."]}}